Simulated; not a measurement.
{"formula": "YI2", "space_group": "R3m", "property": "refractive index and optical absorption", "method": {"name": "r²SCAN+rVV10 by independent particles, moved to HSE06's gap, without excitons, local fields, phonons or spin–orbit coupling", "program": "dft", "known_error": "We have no test on magnets, and in our tests on 54 other crystals with direct gaps over 1.2 eV, it missed the refractive index measured below the gap by 3% on average."}, "notes": ["In a magnet one shift for all transitions is crude, and those within an ion's own shell, which colour many such crystals, are missing. Its magnetic order, with its orbitals, has less symmetry than the given structure, and so adds to any difference between polarisations. Domains, or warmth, would average that part out. Local fields would lower the index and the absorption most for light polarised perpendicular to its layers. In our tests on four layered semiconductors, that index less the one within the layers was 0.2 to 0.6 too high, so a large birefringence may be half the real one, and a small one many times too small or of the wrong sign. If p, d or f levels of I form a band edge, spin–orbit coupling mixes them, which can brighten a weak or forbidden transition, though not one that parity forbids, and can shrink the spread between polarisations.", "The onsets share the error of HSE06's gap. We have no test on such magnets, and in our tests on 44 magnetic insulators of 3d metals HSE06 missed the measured gap by 0.7 eV on average.", "The remaining notes are on the crystal's structure and ground state.", "Without a U, the gap in r²SCAN+rVV10 of a compound with moments on an open d shell can be several times too narrow.", "r²SCAN+rVV10 can choose the wrong magnetic order, or give one to a crystal that really has none."], "caution": "Some of these results are doubtful; see the notes after them.", "structure": {"cell": {"a": 4.061, "c": 22.606}, "sites": [["Y", "3a", 0, 0, 0], ["I", "3a", 0, 0, 0.2438], ["I", "3a", 0, 0, 0.423]], "relaxed_in": "r²SCAN+rVV10", "starting_structure": "a calculated one from the Alexandria database"}, "values": {"refractive_index_at_long_wavelengths": 2.74, "electronic_permittivity": 7.48, "refractive_index_at_589_nm": 2.92, "refractive_index_at_589_nm_by_polarisation": {"across c": 3.17, "along c": 2.43}, "birefringence_at_long_wavelengths": 0.617, "birefringence_at_589_nm": 1.271, "abbe_number": null, "onset_of_direct_absorption_at_1_per_μm_eV": 0.95, "onset_above_band_gap_eV": 0.03, "onset_of_direct_absorption_at_10_per_μm_eV": 1.31, "direct_absorption_at_589_nm_per_μm": 16, "efficiency_of_an_ideal_solar_cell_0.5_μm_thick_by_direct_absorption_percent": 28.6}, "ground_state": {"method": "r²SCAN+rVV10", "program": "dft", "energy_above_hull_meV_per_atom": 0, "magnetic_order": "antiferromagnetic"}, "notes_on_the_results": {"notes": ["Every transition is moved up by 0.29 eV, which makes the least direct gap 0.94 eV, as in HSE06. That is also its band gap, to within 0.02 eV.", "The transition across r²SCAN+rVV10's least direct gap is weak: its Kane energy 2|p|²/m is 0.16 eV, as a mean over polarisations (0.23 across c and 0.02 along c). No transition at that point up to 3.0 eV higher has a mean Kane energy of 1 eV.", "Some polarisation reaches 1 per μm at 0.94 eV, and at 1.29 eV all of them do, a spread of 0.35 eV. By axis, it is first reached at 0.94 eV across c and 1.28 eV along c.", "Up to 8 eV, the mean ε₂, smoothed by 0.1 eV, has peaks of 7.2 at 1.5 eV, 4.4 at 2.2 eV, 2.4 at 4.3 eV and 10 at 6.5 eV.", "Light of 589 nm lies above the direct gap, so the index there is the real part of a complex one, which we haven't tested and which can change fast with the wavelength. The mean index doesn't rise from 656 nm to 486, where it is 2.82 and 2.39, so it has no Abbe number.", "Sunlight (AM1.5G) offers 51.9 mA/cm² above the band gap of 0.93 eV, of which a film 500 nm thick on a mirror, with no reflection at its front, absorbs 48.8. With only the radiative loss of a perfect absorber with that gap, a film's efficiency would be 28.6%.", "The order of its spins splits polarisations that the given structure makes alike, so the spread of the onsets is unsure, and the birefringence may owe something to that order.", "The remaining notes are on the crystal's structure and ground state.", "In its magnetic order, a distortion shifts atoms by up to 0.01 Å, which is averaged out in the structure that is given."]}, "run_times": {"this_property": ["HSE06 single point with band energies (12 atoms, 24 k-points, bands at 5 k-points, spin-polarised): 2.6 min on 16 vCPUs (Intel Xeon).", "r²SCAN+rVV10 single point with independent-particle optics (12 atoms, 512 k-points, 184 bands, k·p interpolation between the k-points, spin-polarised): 5.2 min on 16 vCPUs (Intel Xeon).", "r²SCAN+rVV10 single point with independent-particle optics (12 atoms, 512 k-points, 1 k-point for the optics, 41 empty bands, spin-polarised): 3.1 min on 16 vCPUs (Intel Xeon).", "Together these used 2.9 vCPU-hours."]}}